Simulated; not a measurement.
{"formula": "CaAl12", "space_group": "I4/mmm", "property": "orbital make-up of the electronic states", "method": {"name": "r²SCAN, with Löwdin's projections of the states", "program": "our DFT code", "known_error": "In our tests on 61 crystals, our DFT code and VASP agreed within 0.05 eV on a centre and 1 point on a share nine times in ten, but another choice of orbitals often changes a share by 10 to 60% of itself, and typically moves a centre by 0.1 eV, or by 0.3 for an early metal's d and 0.7 for a metal's p."}, "notes": ["Our DFT code projects the states on free atoms' orbitals, made orthogonal by Löwdin's method, and our own script averages over energy, so counts and shares are approximate.", "A shell's centre is the mean energy of the middle 80% of its filled states, over all its element's atoms, and its marks are the means around their 10% and 90% points. Its count includes its share of the bonds, so a formally empty shell has one too.", "Energies are from the Fermi level, and states are counted down to −17 eV. A shell may have gaps between its marks, so its centre is a mean and needn't be a level. Weight in a distant band can pull a mark far out, and the centre too.", "Densities of states are of both spins, and are converged to about 5%, except beside narrow peaks and in dips. Those at the Fermi level are averaged over about 0.1 eV, so beside a steep edge they take in its tail.", "The rest of the states lies in shells that aren't named, such as most elements' outer s, or in no orbital, as between the atoms. Most metals' empty p shells aren't projected on, so their neighbours' counts and shares take in part of that weight.", "The empty d shell of Ca is projected on for the shares, and not for the counts.", "The d shell of Ca is wide enough to take in part of the neighbours' states, so its weight at the Fermi level can be too high."], "structure": {"cell": {"a": 9.274, "c": 5.332}, "sites": [["Ca", "2a", 0, 0, 0], ["Al", "8f", 0.25, 0.25, 0.25], ["Al", "8i", 0.3547, 0, 0], ["Al", "8j", 0.2788, 0.5, 0]], "relaxed_in": "r²SCAN", "starting_structure": "a calculated one from the Alexandria database"}, "values": {"filled_shells": {"Al 3p": {"electrons_per_atom": 2.1, "centre_eV": -4.2, "lower_mark_eV": -8.6, "upper_mark_eV": -0.8}}, "states_at_the_fermi_level_per_eV_per_atom": 0.39, "mean_states_per_eV_per_atom_in_ranges_from_the_fermi_level": {"−1.5 to 0 eV": 0.37, "−0.3 to 0 eV": 0.39, "0 to 0.3 eV": 0.4, "0 to 1.5 eV": 0.41}, "shares_at_the_fermi_level_percent": {"Al 3p": 61, "Ca 3d": 7, "the rest": 32}, "states_at_the_fermi_level_per_eV_per_atom_of_its_element": {"Ca 3d": 0.34, "Al 3p": 0.25}}, "ground_state": {"method": "r²SCAN", "program": "our DFT code", "energy_above_hull_meV_per_atom": 40, "magnetic_order": "none"}, "notes_on_the_results": {"notes": ["Within 1.5 eV of the Fermi level the density of states, per eV and atom and averaged over about 0.1 eV, is highest (0.47) at the upper end of that range. Within 1.5 eV of the Fermi level it is lowest (0.29) at −1.45 eV."]}, "run_times": {"this_property": ["Our DFT code, r²SCAN single point with density of states, 2 runs (13 atoms, 8×8×8 k-mesh, 14×14×14 k-mesh for the density of states): 15 to 16 s each on 16 vCPUs (AMD EPYC).", "Of these, the runs added for the analysis of the shells (methods run: r²SCAN) used 4.0 vCPU-minutes.", "Of these, the runs added for the analysis of the Fermi level (methods run: r²SCAN) used 4.3 vCPU-minutes.", "A calculation may also rest on runs that weren't added for it."]}}